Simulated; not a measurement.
{"formula": "AuSe", "space_group": "C2/m", "property": "relaxed structure and ground state", "method": {"name": "PBE", "program": "dft", "in_general": "The crystal is relaxed with density functional theory in a plane-wave PAW code, using PBE, a GGA functional, with spin. DFT starts from a learned potential's guess (PET-MAD or PET-OMat) where that lies near the starting structure, and from the starting structure too where the guess goes far. A few collinear magnetic orders are tried wherever a moment survives, and the relaxation keeps the starting symmetry unless such an order lowers it. All this is at 0 K, for perfectly ordered crystals, without zero-point energy, spin–orbit coupling, a Hubbard U or long-range dispersion forces.", "caveats": ["Another known form has the same space group, so a measurement may be of that."]}, "caution": "Some of these results are doubtful; see the notes after them.", "structure": {"cell": {"a": 9.692, "b": 3.734, "c": 6.423, "beta": 103.06}, "sites": [["Au", "2a", 0, 0, 0], ["Au", "2d", 0, 0.5, 0.5], ["Se", "4i", 0.1331, 0, 0.7211]], "relaxed_in": "PBE", "starting_structure": "a measured one from the Crystallography Open Database", "before_relaxation": {"space_group": "C2/m", "cell": {"a": 8.355, "b": 3.663, "c": 6.262, "beta": 106.03}, "sites": [["Au", "2a", 0, 0, 0], ["Au", "2d", 0, 0.5, 0.5], ["Se", "4i", 0.162, 0, 0.732]]}}, "values": {"volume_Å3_per_atom": 28.3, "density_g_per_cm3": 8.09, "formation_energy_eV_per_atom": -0.118, "band_gap_eV": 0.37, "least_direct_gap_eV": 1.23, "magnetic_order": "none"}, "measured": ["Measured at an unlisted temperature: a = 8.355 Å, b = 3.663 Å, c = 6.262 Å and β = 106.03° (Rabenau and Schulz, Journal of the Less Common Metals, 1976; COD 1510294). The relaxed volume is 22.9% larger. In the measured cell, the relaxed fractional coordinates put every atom within 0.24 Å of its measured place."], "notes_on_the_results": {"notes": ["Relaxed AuSe: space group C2/m, 4 atoms in the primitive cell, 28.30 Å³ per atom, 8.09 g/cm³", "Neighbours: Au1 has 2 Se at 2.43 Å (180° apart). Au2 has 4 Se at 2.52 Å [AuSe₄ square, angles 84 to 96°]. Se has 3 Au (1 at 2.43 and 2 at 2.52 Å). The shortest Au–Au distance is 3.71 Å.", "The strongest bonds, judged by their lengths, form layers, and the shortest contact between those is Au–Se at 4.06 Å.", "Formation energy: −0.118 eV per atom, from fcc Au (space group Fm-3m) and trigonal Se (space group P3_121).", "Magnetism: no moments survive from a start with parallel spins.", "Band gap (PBE): 0.37 eV, indirect, from the zone-boundary point k = (1, 0, −0.5) to a point near k = (1, 0.29, 0). The least direct gap is 1.23 eV, at a point near k = (0.72, 0.23, 0.23). Here k is in the reciprocal axes of the conventional cell."], "on_the_method": {"caveats": ["Its layers, chains or molecules are all but unbound in this functional, so its volume probably depends on where the relaxation stopped."]}}, "run_times": {"this_calculation": ["PBE single point, 2 runs (4 atoms): 6 s (98 k-points, spin-polarised) and 8 s (384 k-points) on 4 vCPUs (AMD EPYC).", "PBE relaxation, 3 runs (4 atoms): from 5 s (192 k-points, 2 steps) to 25 s (400 k-points, 10 steps) on 4 vCPUs (AMD EPYC), summing to 39 s.", "PBE single point with band energies, 5 runs (4 atoms, 200 k-points): from 5 s (bands at 15 k-points) to 13 s (bands at 289 k-points) on 4 vCPUs (AMD EPYC), summing to 39 s.", "Together these used 6.1 vCPU-minutes."]}}